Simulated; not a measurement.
{"formula": "BaCuAl", "space_group": "P4/nmm", "property": "plasma frequency and Fermi velocity", "method": {"name": "r²SCAN+rVV10", "program": "The DFT code and BoltzTraP2 26.3.1", "known_error": "In our tests on 28 metals, its plasma frequencies missed the measured ones by 13% in the median and were mostly too high, most of all in the magnets Fe and FeSn, at 1.7 and 2.6 times the measured."}, "notes": ["BoltzTraP2 interpolated the bands from 312 irreducible k-points. The sums over the Fermi surface are at 300 K, without spin–orbit coupling. The plasma frequency is Drude's, unscreened. All electrons are taken to have one mean free path λ, which isn't calculated. Correlations that make electrons heavier are left out.", "These are the figures of the magnetic order that is given, and can change much with that order."], "caution": "The crystal's structure or ground state is in some doubt; see the notes after the results.", "structure": {"origin_choice": 2, "cell": {"a": 4.201, "c": 9.759}, "sites": [["Ba", "2c", 0.25, 0.25, 0.2987], ["Cu", "2c", 0.25, 0.25, 0.8671], ["Al", "2a", 0.75, 0.25, 0]], "relaxed_in": "r²SCAN+rVV10", "starting_structure": "a calculated one from the Alexandria database"}, "values": {"plasma_frequency_eV": 3.94, "rms_fermi_velocity_1e5_m_per_s": 5.38, "resistivity_times_mean_free_path_1e-16_ohm_m2": 17.9, "lowest_plasma_frequency_eV": 2.07, "highest_plasma_frequency_eV": 4.6, "resistivity_times_mean_free_path_along_best_axis_1e-16_ohm_m2": 13.5, "resistivity_times_mean_free_path_along_worst_axis_1e-16_ohm_m2": 52.7, "spin_polarisation_of_current_percent": -15}, "ground_state": {"method": "r²SCAN+rVV10", "program": "dft", "energy_above_hull_meV_per_atom": 56, "magnetic_order": "ferromagnetic", "kind_of_order_is_decided_in_this_method": false}, "notes_on_the_results": {"notes": ["The plasma frequency is 4.60 eV in the ab plane and 2.07 along c, with a root mean square of 3.94.", "The resistivity times λ is 13.5 × 10⁻¹⁶ Ω m² in the ab plane and 52.7 along c, with a harmonic mean of 17.9.", "The mean plasma frequency is 2.57 eV for the majority spin and 2.99 eV for the minority spin, which add in squares. In these sums the two spins have 0.28 and 0.31 states per eV and atom, with root-mean-square velocities of 5.07 and 5.65 × 10⁵ m/s. With one relaxation time, the current's spin polarisation is 15%, in favour of the minority spin.", "The remaining notes are on the crystal's structure and ground state.", "The magnetic order is undecided, since no order with opposed spins was tried. DFT often gives a metal weak moments that the real one lacks, so this one's may not be real."]}, "run_times": {"this_property": ["r²SCAN+rVV10 single point with band energies, 5 runs (6 atoms, 576 k-points, spin-polarised): from 13 s (bands at 56 k-points) to 26 s (bands at 320 k-points) on 16 vCPUs (AMD EPYC), summing to 90 s.", "BoltzTraP2, band interpolation and Boltzmann transport, 3 runs (6 atoms, 11 bands): from 5 s (56 irreducible k-points) to 8 s (312 irreducible k-points) on 4 vCPUs (AMD EPYC), summing to 19 s.", "Together these used 25 vCPU-minutes."]}}